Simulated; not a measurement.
{"formula": "YbZnGaAl2", "space_group": "I4mm", "property": "electric field gradients and quadrupole couplings", "method": {"name": "r²SCAN", "program": "dft", "known_error": "In our tests on 74 crystals, 83 quadrupole couplings of various elements lay typically 10% from the measured ones, and within 25% four times in five, though small ones can be far off."}, "notes": ["The gradients are for atoms at rest. Vzz is the tensor's principal value of largest size. A coupling is the size of eQVzz/h, for the isotope's tabulated quadrupole moment Q (Stone, IAEA, INDC(NDS)-0833, 2021).", "Spin–orbit coupling is left out, which can move the gradients at and beside Yb. In our tests it moved some heavy elements' by next to nothing, and Bi's in Bi₂Se₃ by over half.", "The remaining notes are on the crystal's structure and ground state.", "r²SCAN binds trivalent Yb too weakly, by about 0.6 eV for each Yb atom beyond its usual error, and divalent YbCl₂ by 0.4, in our tests against measurement. It also puts Yb's filled 4f levels too high, which narrows the gap of a compound of divalent Yb or closes it."], "caution": "Some of these results are doubtful; see the notes after them.", "values": {"sites": {"Yb": {"Vzz_1e21_V_per_m2": null}, "Zn": {"Vzz_1e21_V_per_m2": -1.65, "asymmetry": 0.0, "isotope": "67Zn", "quadrupole_coupling_size_MHz": 4.87, "highest_NQR_line_MHz": 1.46}, "Ga": {"Vzz_1e21_V_per_m2": -2.2, "asymmetry": 0.0, "isotope": "69Ga", "quadrupole_coupling_size_MHz": 9.08, "highest_NQR_line_MHz": 4.54}, "Al": {"Vzz_1e21_V_per_m2": -1.3, "asymmetry": 0.39, "Vzz_axis": "along c", "isotope": "27Al", "quadrupole_coupling_size_MHz": 4.62, "highest_NQR_line_MHz": 1.35}}}, "structure": {"cell": {"a": 4.092, "c": 11.09}, "sites": [["Yb", "2a", 0, 0, 0], ["Zn", "2a", 0, 0, 0.3873], ["Ga", "2a", 0, 0, 0.6044], ["Al", "4b", 0, 0.5, 0.25]], "relaxed_in": "r²SCAN", "starting_structure": "a calculated one from the Open Quantum Materials Database"}, "ground_state": {"method": "r²SCAN", "program": "dft", "energy_above_hull_meV_per_atom": 0, "magnetic_order": "none"}, "notes_on_the_results": {"notes": ["In 10²¹ V/m², Vzz comes out as +4.84 (asymmetry 0.00) at Yb. That isn't given as a value, since the f shell may be partly filled, and this calculation can't be relied on for which of its orbitals are filled.", "By Löwdin's projections, Al's p orbital along the axis of Vzz holds 0.89 electrons, and the two across it 0.72 each on average. These counts move charge from anions to cations, so they compare only between sites with like neighbours, and to about 0.03 electron. In our tests an imbalance of under 0.2 electron followed the gradient poorly.", "At Zn and Ga, a coarser mesh of k-points may change the gradient by up to a quarter, or by 0.04 × 10²¹ V/m² where it is small.", "The remaining notes are on the crystal's structure and ground state.", "Spin–orbit coupling takes the ground state's density of states at the Fermi level from 0.35 to 0.99 per eV per atom. So large a change may come from a sharp peak, and is then unreliable."]}, "run_times": {"this_property": ["r²SCAN single point with electric field gradients, 2 runs (5 atoms): 20 s (2,048 k-points) and 31 s (4,000 k-points) on 4 vCPUs (AMD EPYC).", "r²SCAN single point (5 atoms, 864 k-points): 11 s on 4 vCPUs (AMD EPYC).", "Together these used 4.1 vCPU-minutes."]}}